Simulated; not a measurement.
{"formula": "LaBiOS2", "space_group": "P4/nmm", "property": "relaxed structure and formation energy", "method": {"name": "r²SCAN+rVV10", "program": "dft", "known_error": "On layered crystals in our tests, it missed measured formation enthalpies by 0.08 eV per atom and volumes by 1.9% on average. Its competing phases and elements may have used one too. Put on one zero, their energies agreed within 0.13 meV per atom in nine of ten, but about one magnetic run in fifty ended in another state."}, "notes": ["A learned potential took the relaxation's first steps, and DFT finished it. No distortion of lower symmetry was looked for, except any that an order of spins or orbitals brings, so the crystal may be unstable against one.", "The values with spin–orbit coupling rest on a further run, with no atom moved. All the others leave it out. In our tests on four compounds of Pb, formation energies lay 0.12 eV per atom below measured enthalpies on average without the coupling, and 0.03 below with it.", "The hull is built from a list of measured and predicted phases of these elements, in the same method. Most of those were relaxed by a learned potential and then loosely by DFT, which in a few left the potential's cell as it was.", "Without spin–orbit coupling, which lowers free atoms of Tl, Pb, Bi and Po, the cohesive energy is too high.", "A label such as S1 counts that element's sites, in the structure's order.", "The relaxed crystal is itself among the listed phases, one from the Materials Project.", "Its two gaps alone don't show whether spin–orbit coupling has inverted the bands.", "Without spin–orbit coupling, the gap in r²SCAN+rVV10 of a compound of Pb, Bi or Po can be far wider than the real one, as it is in PbTe and Bi₂Te₃.", "With spin–orbit coupling a gap in r²SCAN+rVV10 is usually too narrow, unless the bands are inverted, so it needn't be nearer the real one than the gap without."], "caution": "Some of these results are doubtful; see the notes after them.", "values": {"formation_energy_eV_per_atom": -1.981, "energy_above_hull_meV_per_atom": 0, "cohesive_energy_eV_per_atom": 5.14, "band_gap_eV": 1.02, "gap_is_direct": true, "least_direct_gap_eV": 1.02, "density_g_per_cm3": 6.26, "volume_Å3_per_atom": 22.71, "magnetic_order": "none", "formation_energy_with_spin_orbit_eV_per_atom": -1.926, "band_gap_with_spin_orbit_eV": 0.48, "least_direct_gap_with_spin_orbit_eV": 0.48, "dimensions_of_bonding": 2, "is_polar": false, "nearest_neighbours_Å": {"La–O": 2.37, "Bi–S": 2.49}, "neighbours": {"La": "4 O at 2.37 Å and 4 S at 3.19 Å [1 more S at 3.93 Å]", "Bi": "6 S (1 at 2.49, 4 at 2.86 and 1 at 3.36 Å)", "O": "4 La at 2.37 Å", "S1": "5 Bi (4 at 2.86 and 1 at 3.36 Å)", "S2": "1 Bi at 2.49 Å and 4 La at 3.19 Å"}, "shortest_distances_of_other_pairs_Å": {"La–La": 3.79}, "lowest_mixture_of_other_formulas": [{"formula": "Bi2S3", "space_group": "Pnma", "share_of_atoms": 0.5, "formation_energy_eV_per_atom": -0.454, "structure_is_from": "the Materials Project"}, {"formula": "La2O2S", "space_group": "P-3m1", "share_of_atoms": 0.5, "formation_energy_eV_per_atom": -3.499, "structure_is_from": "the Materials Project"}], "energy_above_that_mixture_meV_per_atom": -5}, "measured": ["The measured optical gap is 1 eV, from a Tauc plot that assumes a direct transition, at an unstated temperature, by diffuse reflectance, on a powder, taken here to be of the form with space group P4/nmm (Miura et al., arXiv:1508.01635, 2015).", "Measured: band gap 1.1 eV (layered BiS2-type, ceramic, 300 K, ultraviolet photoemission).", "Measured: band gap 1.0 eV (tetragonal layered, CeOBiS2 type, powder, diffuse reflectance).", "Measured: optical gap 1.0 eV (from a Tauc plot that assumes a direct transition, at an unstated temperature, by diffuse reflectance, on a powder)."], "structure": {"origin_choice": 2, "cell": {"a": 4.031, "c": 13.976}, "sites": [["La", "2c", 0.25, 0.25, 0.0895], ["Bi", "2c", 0.25, 0.25, 0.6303], ["O", "2a", 0.75, 0.25, 0], ["S", "2c", 0.25, 0.25, 0.3902], ["S", "2c", 0.25, 0.25, 0.8084]], "relaxed_in": "r²SCAN+rVV10", "before_relaxation": {"source": "a calculated one from the Materials Project", "space_group": "P4/nmm", "origin_choice": 2, "cell": {"a": 4.055, "c": 14.173}, "sites": [["La", "2c", 0.25, 0.25, 0.0877], ["Bi", "2c", 0.25, 0.25, 0.6322], ["O", "2a", 0.75, 0.25, 0], ["S", "2c", 0.25, 0.25, 0.39], ["S", "2c", 0.25, 0.25, 0.8098]]}}, "notes_on_the_results": {"notes": ["Through its 4 O and 4 S, La shares faces with 4 La, edges with 4 La, and corners with 4 La and 4 Bi. Through its 6 S, Bi shares edges with 8 Bi, and corners with 4 La and 4 Bi (Bi–S–Bi 168°).", "The strongest bonds, judged by their lengths, form layers, and the shortest contact between those is Bi–S at 3.36 Å.", "The formation energy is relative to double hcp La, rhombohedral Bi, O₂ molecules and orthorhombic S₈.", "Learned potentials relaxed some other structures of this formula and put them higher, and DFT didn't calculate them, so one may still be lower.", "No moments survive from a start with parallel spins.", "The band gap is direct, at a point near k = (0.47, 0, 0). Here k is in the reciprocal axes of the conventional cell."]}, "run_times": {"relaxation_and_ground_state": ["r²SCAN+rVV10 single point, 2 runs (10 atoms): 7 s (32 k-points) and 10 s (36 k-points, spin-polarised) on 4 vCPUs (AMD EPYC).", "r²SCAN+rVV10 relaxation (10 atoms, 36 k-points, 7 steps): 16 s on 4 vCPUs (AMD EPYC).", "r²SCAN+rVV10 relaxation (10 atoms, 243 k-points, 2 steps): 6 s on 16 vCPUs (AMD EPYC).", "r²SCAN+rVV10 single point with band energies, 5 runs (10 atoms, 36 k-points): from 8 s (bands at 4 k-points) to 13 s (bands at 41 k-points) on 4 vCPUs (AMD EPYC), summing to 47 s.", "r²SCAN+rVV10+SOC single point with band energies, 2 runs (10 atoms, 32 k-points): 8 s (bands at 9 k-points) and 8 s (with a search for the band edges over many further k-points) on 16 vCPUs (AMD EPYC).", "Together these used 11 vCPU-minutes."]}}